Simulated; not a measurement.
{"formula": "LaY2Ga", "space_group": "P4/mmm", "property": "plasma frequency and Fermi velocity", "method": {"name": "r²SCAN", "program": "The DFT code and BoltzTraP2 26.3.1", "known_error": "In our tests on 28 metals, its plasma frequencies missed the measured ones by 13% in the median and were mostly too high, most of all in the magnets Fe and FeSn, at 1.7 and 2.6 times the measured."}, "notes": ["BoltzTraP2 interpolated the bands from 255 irreducible k-points. The sums over the Fermi surface are at 300 K, without spin–orbit coupling. The plasma frequency is Drude's, unscreened. All electrons are taken to have one mean free path λ, which isn't calculated. Correlations that make electrons heavier are left out.", "These are the figures of the magnetic order that is given, and can change much with that order.", "The remaining notes are on the crystal's structure and ground state.", "r²SCAN can give a metal moments that are too large, or that the real one lacks, and can choose the wrong order."], "values": {"plasma_frequency_eV": 3.4, "rms_fermi_velocity_1e5_m_per_s": 4.88, "resistivity_times_mean_free_path_1e-16_ohm_m2": 22.8, "lowest_plasma_frequency_eV": 1.28, "highest_plasma_frequency_eV": 4.07, "resistivity_times_mean_free_path_along_best_axis_1e-16_ohm_m2": 16.2, "resistivity_times_mean_free_path_along_worst_axis_1e-16_ohm_m2": 124}, "structure": {"cell": {"a": 3.682, "c": 8.541}, "sites": [["La", "1a", 0, 0, 0], ["Y", "2h", 0.5, 0.5, 0.2999], ["Ga", "1b", 0, 0, 0.5]], "relaxed_in": "r²SCAN", "starting_structure": "a calculated one from the Alexandria database"}, "ground_state": {"method": "r²SCAN", "program": "dft", "energy_above_hull_meV_per_atom": 73, "magnetic_order": "antiferromagnetic"}, "notes_on_the_results": {"notes": ["The plasma frequency is 4.07 eV in the ab plane and 1.28 along c, with a root mean square of 3.40. On their own k-mesh, these sums have 0.54 states per eV and atom at the Fermi level.", "The resistivity times λ is 16.2 × 10⁻¹⁶ Ω m² in the ab plane and 124 along c, with a harmonic mean of 22.8."]}, "run_times": {"this_property": ["r²SCAN single point with band energies, 5 runs (8 atoms, 900 k-points, spin-polarised): from 27 s (bands at 255 k-points) to 40 s (bands at 320 k-points) on 16 vCPUs (AMD EPYC), summing to 2.7 min.", "BoltzTraP2, band interpolation and Boltzmann transport, 3 runs (8 atoms): from 6 s (12 bands, 45 irreducible k-points) to 7 s (14 bands, 108 irreducible k-points) on 4 vCPUs (AMD EPYC), summing to 19 s.", "Together these used 44 vCPU-minutes."]}}